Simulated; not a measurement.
{"material": "amorphous Fe₇₃Co₁₆B₁₁", "nominal_atomic_percent": {"B": 11.0, "Co": 16.0, "Fe": 73.0}, "how_its_cells_were_made": "The learned potential PET-OMat-S 1.0 cooled 4 melts of about 100 atoms (starting temperature 2600 to 3000 K) at 70 to 82 K/ps, with its pressure corrected to DFT's, to 45% of their starting temperature, and then to 300 K in a few ps. VASP, in r²SCAN at one k-point, with collinear spin from a ferromagnetic start, then relaxed each glass's atoms and volume at 0 K. So fast a quench leaves more disorder than a real glass has, and the composition may really crystallise or unmix.", "cell": "Number 1 of 4. One cell's values scatter about the glass's.", "atoms_in_the_cell": {"B": 11, "Co": 15, "Fe": 71}, "structure": {"method": "A learned potential's quench, relaxed in r²SCAN by VASP.", "cubic_cell_side_angstrom": 10.255, "positions_angstrom": {"B": [[5.07, 4.19, 0.33], [1.81, 9.47, 1.55], [7.23, 8.92, 0.21], [0.06, 10.03, 8.09], [4.03, 2.91, 7.06], [3.74, 6.02, 7.54], [1.68, 4.06, 9.09], [7.52, 2.49, 9.1], [9.04, 5.95, 9.31], [7.53, 6.37, 5.52], [0.42, 9.19, 4.82]], "Co": [[5.17, 6.89, 2.87], [2.38, 6.17, 9.12], [7.89, 5.99, 3.47], [1.9, 10.08, 3.64], [5.24, 4.54, 6.9], [6.96, 0.69, 9.77], [6.58, 7.84, 4.61], [9.41, 3.46, 1.67], [0.07, 8.44, 6.66], [1.36, 7.4, 4.44], [7.33, 10.03, 3.73], [7.41, 3.18, 7.26], [3.45, 5.76, 5.58], [8.96, 8.02, 4.44], [2.92, 2.14, 2.54]], "Fe": [[5.52, 5.37, 4.52], [2.41, 4.28, 7.16], [4.63, 4.1, 2.41], [2.12, 10.1, 8.22], [6.13, 8.87, 8.36], [8.16, 1.73, 2.54], [3.99, 4.37, 8.91], [1.44, 3.97, 2.57], [1.41, 7.18, 1.22], [7.25, 7.05, 9.59], [2.9, 8.52, 10.12], [0.14, 8.7, 2.64], [9.82, 3.39, 6.47], [9.48, 3.73, 3.98], [3.54, 3.47, 4.69], [2.34, 0.88, 0.26], [8.09, 5.45, 7.43], [9.19, 3.74, 9.16], [7.98, 1.88, 5.18], [9.66, 6.02, 5.57], [0.45, 5.27, 0.22], [1.19, 2.13, 4.25], [5.21, 8.28, 0.78], [5.73, 6.88, 6.74], [7.58, 4.33, 5.36], [9.55, 0.41, 3.93], [9.23, 7.58, 0.61], [3.79, 8.25, 7.68], [0.97, 2.8, 0.33], [5.47, 2.51, 8.65], [2.86, 4.05, 0.66], [0.46, 9.65, 10.24], [3.81, 0.84, 4.59], [6.13, 5.72, 1.18], [5.61, 1.79, 3.24], [6.64, 0.86, 7.41], [7.02, 3.81, 3.12], [3.8, 0.03, 1.83], [7.29, 7.97, 2.19], [8.85, 1.33, 7.83], [3.77, 6.23, 0.93], [1.85, 6.94, 6.8], [4.56, 2.13, 0.73], [0.27, 5.35, 7.85], [2.41, 9.41, 5.89], [0.52, 1.1, 2.01], [1.31, 4.68, 5.01], [8.06, 7.73, 7.03], [0.39, 7.62, 8.91], [0.75, 1.94, 8.35], [6.26, 0.14, 1.54], [0.28, 0.62, 6.16], [3.99, 7.82, 4.91], [9.09, 1.59, 0.05], [5.57, 2.36, 5.71], [8.7, 9.9, 1.38], [4.53, 0.09, 9.51], [6.9, 3.04, 0.82], [2.93, 5.83, 3.28], [2.27, 1.97, 6.33], [3.02, 2.24, 8.78], [5.15, 9.31, 3.39], [8.58, 9.34, 8.89], [4.22, 0.7, 7.19], [8.22, 9.82, 6.01], [4.98, 6.56, 9.11], [8.36, 5.35, 1.03], [10.23, 6.02, 2.89], [5.56, 9.46, 5.92], [6.72, 4.64, 9.21], [3.09, 8.16, 2.59]]}}, "density": {"method": "The volume that VASP's r²SCAN gave after the learned potential's quench.", "known_error": "Against 31 measured amorphous metals it was 3% high on average, and its root-mean-square error in a change was 9%.", "g_per_cm3": 7.65}}